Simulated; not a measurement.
{"formula": "La3P2Se", "space_group": "P-3m1", "property": "Bader charges", "method": {"name": "r²SCAN+rVV10, with Bader's analysis of the density", "program": "our DFT code", "known_error": "In our tests on over 100 crystals, our DFT code's and VASP's mean charges of an element differed by 0.01 e in the median, and by about 0.3 e at most, in perchlorates, where our DFT code's match a calculation with all the electrons."}, "notes": ["A Bader charge is not an oxidation state: in a salt it's usually smaller, and in an alloy it also counts how the atoms share the space.", "Our own script averages the atoms' charges, and gives any maximum of the density on a bond between two like atoms of a non-metal or metalloid to those atoms.", "Electrons between the atoms, as in an electride, count as an atom's unless the density has a maximum there."], "structure": {"cell": {"a": 4.274, "c": 10.548}, "sites": [["La", "1a", 0, 0, 0], ["La", "2d", "1/3", "2/3", 0.319], ["P", "2d", "1/3", "2/3", 0.8327], ["Se", "1b", 0, 0, 0.5]], "relaxed_in": "r²SCAN+rVV10", "starting_structure": "a calculated one from the Open Quantum Materials Database"}, "values": {"mean_charges_e": {"La": 1.66, "P": -1.8, "Se": -1.39}, "mean_basin_volumes_Å3": {"La": 22.7, "P": 32.4, "Se": 34.1}}, "ground_state": {"method": "r²SCAN+rVV10", "program": "our DFT code", "energy_above_hull_meV_per_atom": 0, "magnetic_order": "none"}, "run_times": {"this_property": ["Our DFT code, r²SCAN+rVV10 single point with Bader charges (6 atoms, 576 k-points): 17 s on 4 vCPUs (AMD EPYC)."]}}